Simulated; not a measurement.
{"formula": "SrAu2SnS4", "space_group": "I222", "property": "large polarons", "method": {"name": "r²SCAN+rVV10, by Fröhlich's model and Feynman's solution of it, from the band masses, the Born charges and the vibrations at Γ, with the response to a field in r²SCAN", "program": "dft", "known_error": "In our tests on six simple semiconductors and halides, the electrons' coupling lay within 20% of the value that follows from measurements in five (listed by Devreese, arXiv:cond-mat/0004497) and was half of it in CuCl (whose measured phonon we took from memory), and holes, edges of d or f bands and compounds of Pb, Bi or Po weren't tested."}, "notes": ["Spin–orbit coupling is left out. Where an edge is made of the levels of Au or Sn, other than s levels, it can change that carrier's mass severalfold, and the other values change with the mass.", "Masses are in electron masses, at the polar phonons' energy from each band edge, and α is the Fröhlich coupling. The model leaves out short-range forces, which can trap a carrier whatever its α.", "Here k is in the reciprocal vectors of the cell that is given."], "caution": "Some of these results are doubtful; see the notes after them.", "structure": {"cell": {"a": 6.514, "b": 7.61, "c": 8.038}, "sites": [["Sr", "2a", 0, 0, 0], ["Au", "4h", 0.5, 0.3048, 0], ["Sn", "2d", 0, 0.5, 0], ["S", "8k", 0.212, 0.3086, 0.83]], "relaxed_in": "r²SCAN+rVV10", "starting_structure": "a calculated one, made by putting other elements into a structure from the Materials Project or the Crystallography Open Database and relaxing it with the learned potential PET-OMat"}, "values": {"electron_frohlich_coupling": null, "electron_polaron_binding_meV": null, "electron_polaron_mass_m_e": null, "hole_frohlich_coupling": null, "hole_polaron_binding_meV": null, "hole_polaron_mass_m_e": null, "mean_longitudinal_polar_phonon_meV": null}, "ground_state": {"method": "r²SCAN+rVV10", "program": "dft", "energy_above_hull_meV_per_atom": 57, "magnetic_order": "none"}, "notes_on_the_results": {"notes": ["A polar vibration is so soft that the coupling depends on small errors in the forces. The lowest polar one lies at 35 cm⁻¹, and its kinetic energy is 77% Sr and 13% Au. Adding (2.5 meV)² to the square of each vibration's energy changes the coupling by more than our limit of 8%.", "ε∞ is 6.37 and ε₀ is 13.2, and 1/ε∞ − 1/ε₀, as a mean over directions, is 0.0795. The longitudinal polar modes that screen most lie between 6 and 43 meV. One mean stands for them only roughly. Of all this, only ε∞ counts as a value.", "Electrons, at Γ: the conductivity mass is 0.39, and α uses ⟨√m⟩² = 0.40. Summed over the polar modes, α is 1.70, and with a mean phonon of 14 meV the length √(ħ/2mω) is 25.9 Å. The polaron is bound by 24.8 meV, and its mass is 0.53. None of these numbers for the electrons counts as a value, since they rest on that soft vibration.", "Holes, at the zone-boundary point k = (0, 0, 1): the conductivity mass is 0.58, and α uses ⟨√m⟩² = 0.65. Summed over the polar modes, α is 2.06, and with a mean phonon of 15 meV the length √(ħ/2mω) is 19.9 Å. The polaron is bound by 31.2 meV, and its mass is 0.96. With the band's anisotropy, the coupling is taken to add to the polaron's mass as α = 2.52 would in a round band. By direction and band, the masses run from about 0.35 to 2.0 or more, so one mass stands for them only roughly. None of these numbers for the holes counts as a value, since they rest on that soft vibration.", "With so narrow a calculated gap, ε∞ and a light band's mass can be far off, and the polarons' values with them.", "The remaining notes are on the crystal's structure and ground state.", "At its size, the gap in r²SCAN+rVV10 is typically 20 to 40% too narrow, by our tests, and can be under half the real one."]}, "run_times": {"this_property": ["r²SCAN+rVV10 finite-difference Γ-point phonons with their ground state (8 atoms, 72 k-points): 79 s on 16 vCPUs (Intel Xeon).", "r²SCAN DFPT permittivity and Born charges with their ground state (8 atoms, 72 k-points, further k-points of its own for the field's response): 18 s on 16 vCPUs (AMD EPYC).", "r²SCAN+rVV10 single point with band energies, 2 runs (8 atoms, 45 k-points, bands at 56 k-points): 24 to 25 s each on 4 vCPUs (Intel Xeon).", "Together these used 29 vCPU-minutes."]}}